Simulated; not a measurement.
{"formula": "Sc2Pd3Ga2", "space_group": "C2/m", "property": "relaxed structure and formation energy", "method": {"name": "r²SCAN", "program": "dft", "known_error": "On alloys and other crystals with few anions or none in our tests, it missed measured formation enthalpies by 0.05 eV per atom and volumes by 1.5% on average. Its competing phases and elements may have used any of our builds. Put on one zero, their energies agreed within 0.13 meV per atom in nine of ten, but about one magnetic run in fifty ended in another state."}, "notes": ["A learned potential took the relaxation's first steps, and DFT finished it. No distortion of lower symmetry was looked for, except any that an order of spins or orbitals brings, so the crystal may be unstable against one.", "The hull is built from a list of measured and predicted phases of these elements, in the same method. Most of those were relaxed by a learned potential and then loosely by DFT, which in a few left the potential's cell as it was.", "In our tests the cohesive energies of 22 transition metals missed by 0.4 eV per atom on average, and a compound carries its elements' errors in proportion.", "The states at the Fermi level are averaged over about 0.1 eV.", "A label such as Pd1 counts that element's sites, in the structure's order.", "The formation energy is relative to hcp Sc (ferromagnetic in r²SCAN, unlike the real metal; the moments lower that metal by about 40 meV per Sc atom), fcc Pd (ferromagnetic in r²SCAN, unlike the real metal; the moments lower that metal by about 10 meV per Pd atom) and α-Ga.", "Our list of phases has no other structure of this formula, so none was compared."], "structure": {"cell": {"a": 9.056, "b": 4.296, "c": 6.369, "beta": 104.82}, "sites": [["Sc", "4i", 0.3669, 0, 0.201], ["Pd", "2a", 0, 0, 0], ["Pd", "4i", 0.3245, 0, 0.7594], ["Ga", "4i", 0.1093, 0, 0.4142]], "relaxed_in": "r²SCAN", "before_relaxation": {"source": "a calculated one from the Alexandria database", "space_group": "C2/m", "cell": {"a": 9.099, "b": 4.328, "c": 6.436, "beta": 104.81}, "sites": [["Sc", "4i", 0.3675, 0, 0.2011], ["Pd", "2a", 0, 0, 0], ["Pd", "4i", 0.3233, 0, 0.7612], ["Ga", "4i", 0.1099, 0, 0.4139]]}}, "values": {"formation_energy_eV_per_atom": -0.809, "energy_above_hull_meV_per_atom": 77, "cohesive_energy_eV_per_atom": 4.53, "band_gap_eV": 0.0, "states_at_fermi_level_per_eV_per_atom": 0.5, "unenhanced_sommerfeld_coefficient_mJ_per_K2_per_mol_of_atoms": 1.18, "density_g_per_cm3": 7.61, "volume_Å3_per_atom": 17.11, "magnetic_order": "none", "dimensions_of_bonding": 3, "is_polar": false, "nearest_neighbours_Å": {"Ga–Ga": 2.49, "Pd–Ga": 2.54, "Sc–Pd": 2.74}, "neighbours": {"Sc": "7 Pd at 2.74 to 3.24 Å, 5 Ga (1 at 2.98, 2 at 3.12 and 2 at 3.22 Å) and 2 Sc at 3.59 Å", "Pd1": "2 Ga at 2.57 Å (180° apart), 4 Pd at 2.87 Å and 6 Sc (4 at 2.91 and 2 at 3.24 Å)", "Pd2": "3 Ga (1 at 2.54 and 2 at 2.56 Å), 4 Sc (2 at 2.74 and 2 at 2.81 Å) and 2 Pd at 2.87 Å", "Ga": "1 Ga at 2.49 Å, 4 Pd (1 at 2.54, 2 at 2.56 and 1 at 2.57 Å) and 5 Sc (1 at 2.98, 2 at 3.12 and 2 at 3.22 Å)"}, "lowest_mixture_of_other_formulas": [{"formula": "ScPd2Ga", "space_group": "Fm-3m", "share_of_atoms": 0.571, "formation_energy_eV_per_atom": -0.882, "structure_is_from": "the Materials Project"}, {"formula": "ScPdGa", "space_group": "Pnma", "share_of_atoms": 0.429, "formation_energy_eV_per_atom": -0.892, "structure_is_from": "the Materials Project"}], "energy_above_that_mixture_meV_per_atom": 77}, "notes_on_the_results": {"notes": ["No lower state came from starting with parallel or opposed spins."]}, "run_times": {"relaxation_and_ground_state": ["The learned potential PET-MAD, first guess at the structure, which DFT may not use (7 atoms): 12 s on 4 vCPUs (Intel Xeon).", "r²SCAN single point, 7 runs (7 atoms): from 9 s (288 k-points, light settings) to 30 s (288 k-points, spin-polarised, light settings) on 4 vCPUs, summing to 2.0 min.", "r²SCAN single point, 5 runs: from 8 s (7 atoms, 784 k-points) to 22 s (14 atoms, 144 k-points, spin-polarised, light settings) on 16 vCPUs (AMD EPYC), summing to 65 s.", "r²SCAN relaxation (7 atoms, 384 k-points, 5 steps): 12 s on 16 vCPUs (AMD EPYC).", "r²SCAN single point with band energies (7 atoms, 400 k-points, bands at 546 k-points): 11 s on 16 vCPUs (AMD EPYC).", "Together these used 32 vCPU-minutes."]}}